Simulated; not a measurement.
{"formula": "Cd3ZnTe4", "space_group": "I-42m", "property": "point defect", "of": {"defect": "Zn vacancy"}, "method": {"name": "HSE06 supercell at one k-point, with the atoms held where r²SCAN+rVV10 left them after a search in PBEsol, and corrected for its size", "program": "VASP 6.6.1, with our DFT code for the band gap and the permittivities, and pydefect 0.10.1 for the correction", "known_error": "This sort of defect wasn't checked systematically, but donors' levels deeper than 0.1 eV were 0.3 eV from measured ones on average, and anion vacancies' 0.5 eV."}, "notes": ["Charges from +4 to −2 were calculated, in a supercell of 48 atoms whose images lie 12.0 Å apart. There, at one mean-value k-point, away from Γ, VASP relaxed 27 defect structures with PBEsol, and then, with r²SCAN+rVV10, the best at each charge that the defect held. A relaxation stops, often at its first step in the second functional, once it is predicted to gain under 4 meV more in the first or 8 meV in the second, and that gain is counted. One that runs out of steps may have up to 50 meV left. The size correction (after Kumagai and Oba) uses a static permittivity of 10.4 to 10.5 by axis.", "The remaining notes are on the crystal's structure and ground state.", "The gap in r²SCAN+rVV10 is typically 20 to 30% too narrow, by our tests.", "With spin–orbit coupling a gap in r²SCAN+rVV10 is usually too narrow, so it needn't be nearer the real one than the gap without."], "caution": "Some of these results are doubtful; see the notes after them.", "values": {"host_band_gap_eV": 1.71, "stable_charges": [2, 0, -1, -2], "further_charges_may_be_stable": true, "transition_levels": [{"charges": "+2/0", "above_valence_band_eV": 0.1, "below_conduction_band_eV": 1.61}, {"charges": "0/-1", "above_valence_band_eV": null, "below_conduction_band_eV": null}, {"charges": "-1/-2", "above_valence_band_eV": null, "below_conduction_band_eV": null}]}, "structure": {"cell": {"a": 6.409, "c": 12.79}, "sites": [["Cd", "2a", 0, 0, 0], ["Cd", "4d", 0, 0.5, 0.25], ["Zn", "2b", 0, 0, 0.5], ["Te", "8i", 0.2377, 0.2377, 0.3803]], "relaxed_in": "r²SCAN+rVV10", "starting_structure": "a calculated one from the Alexandria database"}, "ground_state": {"method": "r²SCAN+rVV10", "program": "our DFT code", "energy_above_hull_meV_per_atom": 4, "magnetic_order": "none"}, "notes_on_the_results": {"notes": ["VASP then ran HSE06 on six of the defect's structures and on the perfect cell, with the atoms held. Those are the states that were stable in r²SCAN or might become so, and the hybrid hasn't tested any other charge. The valence-band top is the perfect cell's highest level, moved by r²SCAN's step from its k-point to the true top, and the gap of 1.7 eV is HSE06's by our DFT code. These values leave out spin–orbit coupling, which narrows the ground state's gap by 0.27 eV.", "A carrier is widely spread in the hybrid. In so small a cell its exchange with itself and the size correction then make its level too deep, so that isn't settled. In our tests such acceptors came out 0.15 to 0.35 eV deeper than measured.", "A hybrid can put a charge's structures and spins in another order than r²SCAN+rVV10 does, and tends to favour bonds between anions. So any other one that r²SCAN+rVV10 had relaxed was to be repeated too, if by r²SCAN+rVV10's differences of energy it would come within 0.2 eV of being stable in HSE06, within 0.5 eV at a charge that HSE06 hadn't yet run, or within 0.8 eV where it has more such bonds than r²SCAN+rVV10's choice. That added two runs, at a charge of +2 and 0. For the charge of +2, a state with one more such bond lies 0.06 eV below the first one that HSE06 ran, and takes its place. r²SCAN+rVV10 had put it about as low as its own choice.", "As the Fermi level rises through the gap, the defect's charge goes from +2 to 0, then −1, then −2. (+2/0) lies 0.10 eV above the valence-band top and 1.61 eV below the conduction-band bottom. It takes more than one electron at once, but there the charge +1 lies 0.05 eV higher, so near that a negative U isn't shown. (0/−1) isn't settled, and came out 0.47 eV above the valence-band top and 1.24 eV below the conduction-band bottom. (−1/−2) isn't settled, and came out 0.59 eV above the valence-band top and 1.12 eV below the conduction-band bottom.", "Counting from the valence-band top, the study from r²SCAN+rVV10's energies, in the same gap, has (0/−1) at 0.33 eV; (−1/−2) at 0.46 eV.", "At a charge of −2, its 4 nearest Te (at first 2.64 Å away) move about 0.2 Å inwards. At a charge of −1, with one unpaired electron and 34% of the atoms' spin on two Te, its 4 nearest Te (at first 2.64 Å away) move about 0.2 Å inwards. At a charge of 0, its 4 nearest Te (at first 2.64 Å away) move by 0.1 to 0.6 Å inwards, and two Te have formed a bond of 2.79 Å. At a charge of +2, one Te atom nearby moves 3.2 Å, into the empty site, and then has 3 Te at 2.90 to 2.95 Å.", "At a charge of −1 a carrier has a wide orbital, which in so small a cell gains up to 0.08 eV too much by exchange with itself, so it may be bound that much less.", "At a charge of 0 or above, the vacancy's holes can bond the anions around it in many ways. So further starting structures brought those anions together, or moved one towards the empty site. The most promising new structures, if any, were also relaxed in r²SCAN+rVV10, and count where it finds them clearly lower. A still lower one isn't ruled out. That near the valence-band top, and at so high a charge, (+2/0) may not lie in the gap at all, given the error of the correction for the cell's size.", "At a charge of +2 it has in effect become Te on Zn's site beside a vacancy of Te. No barrier to that change was calculated, so a plain vacancy may persist, with other levels. Only the nearest neighbours are listed, so longer bonds may be left out."]}, "run_times": {"this_property": ["Our DFT code, r²SCAN single point, 2 runs (8 atoms): 5 s (32 k-points) and 12 s (147 k-points) on 4 vCPUs (Intel Xeon).", "Our DFT code, r²SCAN single point with band energies, 3 runs (8 atoms): from 6 s (32 k-points, bands at 3 k-points) to 19 s (32 k-points, bands at 39 k-points) on 4 vCPUs, summing to 40 s.", "Our DFT code, HSE06 single point (8 atoms, 75 k-points): 46 s on 16 vCPUs (Intel Xeon).", "Our DFT code, r²SCAN DFPT Γ-point phonons, permittivity and Born charges with their ground state (8 atoms, 5×5×5 k-mesh, 7×7×7 k-mesh for the density and further k-points of its own for the field's response): 4.1 min on 4 vCPUs (Intel Xeon 6975P-C).", "pydefect, finite-size charge corrections, 34 runs: 2 to 3 s each on 4 vCPUs, summing to 73 s.", "Its runs, timed or not, include those on the perfect crystal, and the semilocal search for the defect's structures."]}}